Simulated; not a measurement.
{"formula": "In2Si2O7", "space_group": "C2/m", "property": "point defect", "of": {"defect": "Si vacancy"}, "method": {"name": "r²SCAN supercell at one k-point, searched from several starting structures in PBEsol, corrected for its size, and set against HSE06's band edges", "program": "VASP 6.6.1, with our DFT code for the band edges and the permittivity, and pydefect 0.10.1 for the correction", "known_error": "This sort of defect wasn't checked systematically, but donors' levels deeper than 0.1 eV were 0.4 eV from measured ones on average, and anion vacancies' 0.6 eV; formation energies were 0.5 eV off for Schottky and Frenkel pairs, nearly all in halides, and a like calculation of neutral oxygen vacancies was 0.8 eV off."}, "notes": ["Charges from +4 to −4 were calculated, in a supercell of 88 atoms whose images lie 10.3 Å apart. There, at one mean-value k-point, away from Γ, VASP relaxed 73 defect structures with PBEsol, and then, with r²SCAN, the best at each charge that the defect held. A relaxation stops, often at its first step in the second functional, once it is predicted to gain under 4 meV more in the first or 8 meV in the second, and that gain is counted. One that runs out of steps may have up to 50 meV left. The size correction (after Kumagai and Oba) uses a static permittivity of 7.6 to 10.3 by axis.", "At a charge of −2 or above, the vacancy's holes can bond the anions around it in many ways. So further starting structures brought those anions together, or moved one towards the empty site. The most promising new structures, if any, were also relaxed in r²SCAN, and count where it finds them clearly lower. A still lower one isn't ruled out.", "Only the nearest neighbours are listed, so longer bonds may be left out.", "The remaining notes are on the crystal's structure and ground state.", "The gap in r²SCAN is typically 20 to 30% too narrow, by our tests."], "caution": "Some of these results are doubtful; see the notes after them.", "structure": {"cell": {"a": 6.65, "b": 8.634, "c": 4.711, "beta": 102.82}, "sites": [["In", "4g", 0, 0.3078, 0], ["Si", "4i", 0.2201, 0, 0.4101], ["O", "2c", 0, 0, 0.5], ["O", "4i", 0.3897, 0, 0.7171], ["O", "8j", 0.2348, 0.1557, 0.2186]], "relaxed_in": "r²SCAN", "starting_structure": "a measured one from the Crystallography Open Database"}, "values": {"stable_charges": null, "transition_levels": null, "formation_energy_with_fermi_level_at_valence_band_top_eV": null, "formation_energy_with_fermi_level_in_mid_gap_eV": null}, "ground_state": {"method": "r²SCAN", "program": "our DFT code", "energy_above_hull_meV_per_atom": 0, "magnetic_order": "none"}, "notes_on_the_results": {"notes": ["The band edges are HSE06's, by our DFT code, 4.7 eV apart. Aligned by the mean electrostatic potential, HSE06's valence-band top lies 0.79 eV below r²SCAN's, and its conduction-band bottom 0.29 eV above r²SCAN's, whose gap is 3.64 eV with the supercell's settings. Unless it is said below, a deep level stays put while those edges move, so its depth changes by that edge's shift.", "The defect's levels aren't settled, since at a charge of +4 a run didn't finish or didn't settle.", "The study goes on without counting those runs of the defect, so none of the numbers below is settled. That leaves no calculated state at a charge of +4, though one there may be stable. It may lie far lower, so any formation energy below may be far too high, and any charge beyond those that were calculated is a guess. As the Fermi level rises through the gap, the defect's charge goes from +3 to +2, then +1, then 0, then −2, then −3, then −4. (+3/+2) lies 1.46 eV above the valence-band top and 3.25 eV below the conduction-band bottom. (+2/+1) lies 1.97 eV above the valence-band top and 2.75 eV below the conduction-band bottom. (+1/0) lies 2.00 eV above the valence-band top and 2.72 eV below the conduction-band bottom. (0/−2) lies 3.33 eV above the valence-band top and 1.38 eV below the conduction-band bottom. It takes more than one electron at once, but there the charge −1 lies 0.02 eV higher, so near that a negative U isn't shown. (−2/−3) lies 3.48 eV above the valence-band top and 1.24 eV below the conduction-band bottom. (−3/−4) lies 3.85 eV above the valence-band top and 0.86 eV below the conduction-band bottom.", "At a charge of −4, one O atom nearby moves 1.1 Å, and then has 1 Si at 1.59 Å and 1 In at 2.23 Å, while one other O atom moves 0.7 Å. At a charge of −3, with one unpaired electron and 91% of the atoms' spin on two O, one O atom nearby moves 1.1 Å, and then has 1 Si at 1.59 Å and 1 In at 2.24 Å, while one other O atom moves 0.7 Å. At a charge of −2, one O atom nearby moves 1.0 Å, and then has 1 Si at 1.60 Å, while 3 other O atoms move 0.6 to 0.9 Å, and two O have formed a bond of 1.49 Å. At a charge of 0, one O atom nearby moves 2.0 Å, into the empty site, and then has 2 O at 1.45 Å, while one other O atom moves 1.2 Å. At a charge of +1, with one unpaired electron and 85% of the atoms' spin on three O, one O atom nearby moves 2.6 Å, into the empty site, and then has 1 O at 1.35 Å, while one other O atom moves 1.6 Å, and 3 atoms have between them formed 2 O–O bonds of 1.35 to 1.38 Å.", "Formation energy, not settled: 6.97 eV with the Fermi level in mid-gap (1.54 eV at the valence-band top and 2.11 eV at the conduction-band bottom), under the conditions of growth that favour the defect most, with a chemical potential, counted from the element at 0 K, of −6.98 eV for Si, in equilibrium with O₂ gas at 1000 K and 1 bar and solid In₂O₃ from the Materials Project. Under the conditions that favour it least, it costs 4.25 eV more.", "At a charge of +1 the defect can capture an electron from the conduction-band bottom, which frees 2.72 eV. Its luminescence isn't settled, since its levels aren't, so these numbers are only for information. The atoms then move, by 8.0 amu^½ Å in mass-weighted distance, and give 1.49 eV to phonons, so the emission peaks at 1.23 eV. Of that relaxation, 0.36 eV is the correction for the cell's size, mostly for the ions' polarisation beyond it. The motion and its forces are only those within the cell. By the forces that set off that motion, the phonons' mean energy is 70 meV, and so the Huang–Rhys factor is 21. That makes the band 0.76 eV wide at half its height in the cold, and 0.81 eV at 300 K. The two states' parabolas cross 0.25 eV up, which is the classical barrier to capture without light. Any error in HSE06's gap passes into these energies."]}, "run_times": {"this_property": ["Our DFT code, r²SCAN single point (11 atoms, 80 k-points): 7 s on 4 vCPUs (AMD EPYC).", "Our DFT code, HSE06 single point with band energies (11 atoms, 48 k-points, bands at 3 k-points): 27 s on 16 vCPUs (AMD EPYC).", "Our DFT code, r²SCAN single point with band energies (11 atoms, 144 k-points, bands at 4 k-points): 11 s on 4 vCPUs (AMD EPYC).", "Our DFT code, r²SCAN DFPT Γ-point phonons, permittivity and Born charges with their ground state (11 atoms, 80 k-points, further k-points of its own for the field's response): 21 s on 16 vCPUs (AMD EPYC).", "pydefect, finite-size charge corrections, 67 runs: 1 to 5 s each on 4 vCPUs, summing to 2.9 min.", "Its runs, timed or not, include those on the perfect crystal, and any on an element, but not those behind its hull of competing phases."]}}